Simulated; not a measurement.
{"formula": "Ba2Ag2TeSeF2", "space_group": "P4mm", "property": "lattice thermal conductivity", "of": {"temperature_K": 300}, "method": {"name": "the phonons' Boltzmann equation with three-phonon, four-phonon and isotope scattering, and wave-like tunnelling between branches, on forces from r²SCAN", "program": "The DFT code, phono3py 4.13 and FourPhonon 1.3, with our own scripts for the force constants", "known_error": "In our tests near 300 K, some in PBEsol, crystals that were too anharmonic for this method or had imaginary modes came out at 0.3 to 4 times the measured value."}, "notes": ["Te and Se are ordered here on sites with like surroundings, over which a real sample may mix them at random. The conductivity is the ordered model's. Scattering by disorder is left out, so the disordered alloy's may be several times lower, above all where it mixes unlike masses.", "An element's sites are numbered in the order in which the structure lists them.", "Wavevectors q are in the reciprocal axes of the conventional cell.", "The values leave out spin–orbit coupling.", "The remaining notes are on the crystal's structure and ground state.", "r²SCAN puts Cu's and Ag's filled d levels too high, so such a compound's gap is typically 0.6 to 1.1 eV too narrow, and can close.", "With spin–orbit coupling a gap in r²SCAN is usually too narrow, so it needn't be nearer the real one than the gap without."], "caution": "Some of these results are doubtful; see the notes after them.", "values": {"conductivity_W_per_m_K": null}, "structure": {"cell": {"a": 4.449, "c": 9.616}, "sites": [["Ag", "2c", 0.5, 0, 0], ["Ba", "1a", 0, 0, 0.3269], ["Ba", "1b", 0.5, 0.5, 0.6307], ["Te", "1a", 0, 0, 0.8102], ["Se", "1b", 0.5, 0.5, 0.1773], ["F", "2c", 0.5, 0, 0.4818]], "relaxed_in": "r²SCAN", "starting_structure": "a calculated one from the Open Quantum Materials Database"}, "ground_state": {"method": "r²SCAN", "program": "dft", "energy_above_hull_meV_per_atom": 4, "magnetic_order": "none"}, "notes_on_the_results": {"notes": ["The conductivity isn't settled, since at 300 K the calculated widths of its phonons are on average 13.8% of their frequencies, and we trust this perturbation theory only up to 8%. Without four-phonon scattering, whose calculated rates are unsure once they are so high, the mean width would be 5.4%. The fitted force constants give no imaginary phonon.", "The solution itself came to 0.53 W/(m K), as a mean over directions. That and the figures below may be far off, and count as no values. In our tests, crystals that were too anharmonic mostly came out at 0.4 to 0.9 times their measured conductivities, but CuI at 4 times. The force constants were fitted to the forces in 140 randomly displaced supercells, with Born charges found by perturbation theory with r²SCAN.", "By direction, the solution came to 0.63 W/(m K) in the plane of a and b, and 0.32 along c.", "The heat capacity is 1.68 MJ/(m³ K). In displacements as large as classical thermal motion's, the cubic forces are 25% of the harmonic ones. The strongest bonds set that figure, which says little of a loosely held atom. Over all the modes, most of which carry little heat, the phonons' widths are on average 13.8% of their frequencies, and would be 5.4% without four-phonon scattering. Four-phonon collisions make 32% of the scattering of those that carry the heat.", "Half of the heat is carried by phonons below 72 cm⁻¹, and nine tenths below 261, in a spectrum that reaches 324 and whose widest gap runs from 151 to 173. Half is carried by free paths of over 2.0 nm, in modes that hold 2.4% of the heat capacity. Half is carried by phonons that are faster than 1.3 km/s, and half by those that live longer than 1.3 ps. These medians follow whichever modes still carry the heat, so more scattering can raise them.", "By frequency, in steps of 50 cm⁻¹ from zero, the shares of the heat are 42, 22, 9, 4, 12 and 11%, with 1% above 300. By branch, counted from the lowest at each wavevector, the first 6 carry 18, 12, 11, 1, 0 and 1%, and the other 18 together 57%.", "These are the 8 modes with the largest shares of the heat on this mesh of 1,183 wavevectors, each with its number of equivalent wavevectors, its frequency, speed and lifetime, and their joint share: branch 3 at q = (1/13, 0, 0), ×4, 22 cm⁻¹, 3.5 km/s, 9.8 ps, 4.6%; branch 1 at q = (1/13, 0, 1/7), ×8, 12 cm⁻¹, 1.6 km/s, 27 ps, 4.0%; branch 3 at q = (0, 0, 1/7), ×2, 15 cm⁻¹, 3.0 km/s, 20 ps, 2.6%; branch 2 at q = (1/13, 1/13, 0), ×4, 18 cm⁻¹, 2.0 km/s, 21 ps, 2.6%; branch 1 at q = (1/13, 0, 0), ×4, 10 cm⁻¹, 1.6 km/s, 20 ps, 2.0%; branch 1 at q = (1/13, 1/13, 1/7), ×8, 15 cm⁻¹, 1.7 km/s, 9.9 ps, 1.5%; branch 2 at q = (1/13, 0, 0), ×4, 11 cm⁻¹, 2.0 km/s, 10 ps, 1.5%; branch 1 at q = (1/13, 0, 2/7), ×8, 18 cm⁻¹, 1.6 km/s, 12 ps, 1.4%. The modes nearest Γ also stand for the longer waves that the mesh misses, so their shares, and those of the lowest frequencies, depend on the mesh. The four-phonon rates are sampled at random, so the lifetime and share of a mode that is scattered mostly that way can be far off.", "It would be 82% higher without four-phonon scattering, the same with one isotope of each element, and 1% lower by relaxation times, which treat every collision as resisting the flow. The rise without four-phonon scattering is more than those collisions' share suggests, partly since it rests on modes with little other scattering, which are sampled coarsely. Tunnelling between modes gives 27% of it, or 0.14 W/(m K), which is left out of the shares of the heat above. Our own correction for the longest sound waves, which phono3py's mesh samples poorly, gives 7% of the conductivity. In grains of 100 nm, whose walls scatter every phonon, it is 0.50 W/(m K), or 94% as much. That includes 0.14 W/(m K) of tunnelling, which was calculated again with the walls' scattering added to the modes' widths. Of the heat in those grains, tunnelling aside, half is carried below 77 cm⁻¹ and nine tenths below 262, and the lowest three branches carry 36%. With tunnelling, the conductivity within such a grain is 0.60 W/(m K) along a, 0.60 along b and 0.30 along c. Tunnelling isn't calculated again for the mean values without four-phonon scattering and with one isotope of each element, but is held at 0.14 W/(m K).", "By the fitted force constants, the lowest optical mode at Γ is 40 cm⁻¹, moving the atoms mostly perpendicular to c, with 71% of its kinetic energy on Ag and 14% on Te; and the lowest mode of the waves that double the cell, at Z, is 27 cm⁻¹, moving the atoms mostly perpendicular to c, with 39% of its kinetic energy on Ba (21% on Ba1 and 18% on Ba2), 34% on Ag and 12% on Se. Under 40 cm⁻¹ the fit can be off by tens of cm⁻¹, and can hide a weak instability. A mode can be low because its atoms are heavy, so these shares needn't show which atom is held most loosely.", "At 300 K its phonons are strongly damped. Heat then also shifts their frequencies, which is left out, and can change the value by a third or more.", "A separate calculation of its harmonic spectrum, by frozen waves, found no imaginary mode at its own wavevectors."]}, "run_times": {"this_property": ["Drawing of randomly displaced supercells: 1 s on 4 vCPUs (AMD EPYC).", "r²SCAN single point, 72 runs: from 8 s (40 atoms, 8 k-points) to 28 s (40 atoms, 3×3×3 k-mesh) on 16 vCPUs (AMD EPYC), summing to 15 min.", "r²SCAN single point, 72 runs: from 18 s (24 atoms, 12 k-points) to 30 s (40 atoms, 6 k-points) on 4 vCPUs (AMD EPYC), summing to 29 min.", "r²SCAN DFPT permittivity and Born charges with their ground state (8 atoms, 72 k-points, 200-point k-mesh for the density and further k-points of its own for the field's response): 86 s on 4 vCPUs (AMD EPYC).", "phono3py and FourPhonon, phonon Boltzmann transport with three-phonon scattering and randomly sampled four-phonon processes, after a fit of force constants to given forces (8 atoms, 1,183 three-phonon q-points): 2.5 min on 16 vCPUs (AMD EPYC).", "Together these used 6.7 vCPU-hours."]}}